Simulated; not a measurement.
{"formula": "Zr3PdPt2Zn2Al", "space_group": "Amm2", "property": "Bader charges", "method": {"name": "r²SCAN, with Bader's analysis of the density", "program": "our DFT code", "known_error": "In our tests on over 100 crystals, our DFT code's and VASP's mean charges of an element differed by 0.01 e in the median, and by about 0.3 e at most, in perchlorates, where our DFT code's match a calculation with all the electrons."}, "notes": ["A Bader charge is not an oxidation state: in a salt it's usually smaller, and in an alloy it also counts how the atoms share the space.", "Our own script averages the atoms' charges, and gives any maximum of the density on a bond between two like atoms of a non-metal or metalloid to those atoms.", "Electrons between the atoms, as in an electride, count as an atom's unless the density has a maximum there.", "The values leave out spin–orbit coupling."], "structure": {"cell": {"a": 3.506, "b": 12.552, "c": 7.134}, "sites": [["Zr", "2a", 0, 0, 0], ["Zr", "4d", 0, 0.2048, 0.4045], ["Pd", "2a", 0, 0, 0.5992], ["Pt", "4e", 0.5, 0.1631, 0.1081], ["Zn", "4e", 0.5, 0.1335, 0.7332], ["Al", "2b", 0.5, 0, 0.3477]], "relaxed_in": "r²SCAN", "starting_structure": "a calculated one from the Open Quantum Materials Database"}, "values": {"mean_charges_e": {"Zr": 1.73, "Pd": -1.83, "Pt": -2.32, "Zn": -0.1, "Al": 1.48}, "mean_basin_volumes_Å3": {"Zr": 13.8, "Pd": 23.5, "Pt": 26.3, "Zn": 15.2, "Al": 9.0}}, "ground_state": {"method": "r²SCAN", "program": "our DFT code", "energy_above_hull_meV_per_atom": 0, "magnetic_order": "none"}, "run_times": {"this_property": ["Our DFT code, r²SCAN single point with Bader charges (9 atoms, 576 k-points): 60 s on 4 vCPUs (AMD EPYC)."]}}